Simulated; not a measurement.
{"formula": "NiBrCl", "space_group": "Pmn2_1", "property": "effective masses", "method": {"name": "r²SCAN+U+rVV10 without spin–orbit coupling or phonons, as the bare bands' conductivity masses, averaged over each edge's carriers at 300 K", "program": "The DFT code and BoltzTraP2 26.3.1"}, "notes": ["The layers lie in the ab plane.", "A carrier's mass is the harmonic mean over directions.", "The distance to the next band is the least at one k-point, among the states within 0.1 eV of the edge.", "The moments are held in their order, which a real crystal may have lost at 300 K. Another order, even of nearly the same energy, can halve or double a heavy mass.", "Values are capped at 50 mₑ. A heavier mass is only rough, and the interpolation's noise can make it far too light.", "These masses can depend strongly on the U, and with the same U two codes differed by a quarter in one of our tests. Real carriers in such a crystal may hop as small polarons, which are left out.", "Coordinates of k are in the reciprocal axes of the conventional cell.", "The remaining notes are on the crystal's structure and ground state.", "In our tests on five chlorides and bromides, the gap in r²SCAN with a U was up to 1.5 eV too narrow.", "r²SCAN+U+rVV10 can choose the wrong magnetic order, or give one to a crystal that really has none."], "caution": "Some of these results are doubtful; see the notes after them.", "structure": {"cell": {"a": 3.57, "b": 6.161, "c": 11.938}, "sites": [["Ni", "2a", 0, 0.0647, -0.0004], ["Ni", "2a", 0, 0.4235, 0.5], ["Br", "2a", 0, 0.4035, 0.8783], ["Br", "2a", 0, 0.7631, 0.6216], ["Cl", "2a", 0, 0.0956, 0.3902], ["Cl", "2a", 0, 0.7376, 0.1093]], "relaxed_in": "r²SCAN+U+rVV10 (U = 2.4 eV on Ni)", "starting_structure": "a calculated one from the Open Quantum Materials Database"}, "values": {"electron_mass_mₑ": 4.5, "electron_masses_by_direction_mₑ": {"along a": 2.5, "along b": 3.7, "along c": "over 50"}, "electron_mass_within_layers_mₑ": 3.0, "electron_density_of_states_mass_mₑ": 16, "effective_density_of_conduction_states_at_300_K_per_cm3": 1.5e+21, "conduction_bottom_at": "near k = (0.23, 0.28, 0.37)", "distance_to_the_next_conduction_band_of_its_spin_eV": 0.01, "hole_mass_mₑ": 1.3, "hole_masses_by_direction_mₑ": {"along a": 0.44, "along b": 14, "along c": "over 50"}, "hole_mass_within_layers_mₑ": 0.85, "hole_density_of_states_mass_mₑ": 4.3, "effective_density_of_valence_states_at_300_K_per_cm3": 2.2e+20, "valence_top_at": "zone-boundary point k = (0, 0.5, 0.5)", "distance_to_the_next_valence_band_of_its_spin_eV": 0.04}, "ground_state": {"method": "r²SCAN+U+rVV10", "program": "dft", "energy_above_hull_meV_per_atom": 5, "magnetic_order": "antiferromagnetic"}, "notes_on_the_results": {"notes": ["Electrons, whose edge lies at a point near k = (0.23, 0.28, 0.37): 2.51 mₑ along a, 3.74 along b and 200 along c, with a harmonic mean of 4.48. Within the layers the mass runs from 2.51 mₑ along a to 3.74 along b, with a harmonic mean of 3.01. Their density-of-states mass, with all bands and valleys, is 15.5 mₑ. At the edge's own wavevector, the next band of its spin lies 0.04 eV higher. Among the states within 0.1 eV of the edge, that vertical distance falls to about 0.01 eV.", "Holes, whose edge lies at the zone-boundary point k = (0, 0.5, 0.5): 0.44 mₑ along a, 14.0 along b and 3000 along c, with a harmonic mean of 1.27. Within the layers the mass runs from 0.44 mₑ along a to 14.0 along b, with a harmonic mean of 0.85. Their density-of-states mass, with all bands and valleys, is 4.31 mₑ. At the edge's own wavevector, the next band of its spin lies 0.36 eV lower. Among the states within 0.1 eV of the edge, that vertical distance falls to about 0.04 eV.", "HSE06 puts the conduction bottom near k = (0, 0.42, 0.39), so the electrons' masses may differ from these.", "HSE06 puts the valence top near k = (0, 0.42, 0.39), so the holes' masses may differ from these."], "on_the_method": {"known_error": "We have no test on magnets or on bands as narrow as its electrons', whose masses depend strongly on the functional and the U, and whose real carriers often hop as small polarons."}}, "run_times": {"this_property": ["r²SCAN+U+rVV10 single point with band energies, 7 runs (12 atoms, 162 k-points, spin-polarised): from 37 s (bands at 65 k-points) to 2.1 min (bands at 320 k-points) on 16 vCPUs, summing to 8.0 min.", "BoltzTraP2, band interpolation and Boltzmann transport (12 atoms, 16 bands, 660 irreducible k-points): 30 s on 4 vCPUs (AMD EPYC).", "Together these used 2.2 vCPU-hours."]}}